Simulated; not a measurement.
{"formula": "Ba2V4Te3O18", "space_group": "C2/c", "property": "each d shell's own U and V, and the gap and moments with them", "method": {"name": "linear response for U and V in r²SCAN, starting from the crystal as relaxed in r²SCAN", "program": "dft", "settings": {"element": "V"}, "run_in": "r²SCAN+U+V", "as_run": ["The DFT code calculated U and V by linear response in r²SCAN, without spin and with no atom moved, and repeated that until they were self-consistent."], "by_quantity": ["band gap: r²SCAN with its own U and V"], "in_general": "U, the repulsion within a d shell, and V, that with the ligands' p shells, come from their occupations' response to shifted levels, self-consistently in r²SCAN, on the ground state's structure and magnetic order. A U belongs to its functional and orbitals, here the 2+ ions'. Gaps missed measured ones by 0.4 eV on average in chlorides, bromides and chalcogenides, and 1 in oxides. MnF₂'s is over 3 eV too narrow. The DFT code calculates the states, their responses and each U and V. Our own scripts take means, gaps and orbitals' shares from its outputs, and the middle of any V that it gives only as a range.", "caveats": ["U and V are calculated, but the orbitals on which they act were chosen here partly for giving gaps nearer to some measured ones, perhaps including this crystal's."]}, "notes": ["The DFT code calculated U and V by linear response in r²SCAN, without spin and with no atom moved, and repeated that until they were self-consistent."], "values": {"mean_U_by_linear_response_in_r²SCAN_in_eV": 6.48, "mean_V_to_the_ligands_by_linear_response_in_r²SCAN_in_eV": 1.49, "band_gap_by_r²SCAN+U+V_in_eV": 4.04, "band_gap_by_r²SCAN+U_with_its_own_U_and_no_V_in_eV": 3.65, "largest_moment_of_an_atom_by_r²SCAN+U+V_in_μB": 0}, "structure": {"cell": {"a": 19.897, "b": 5.672, "c": 14.824, "beta": 99.09}, "sites": [["Ba", "8f", 0.1648, 0.0761, 0.2937], ["V", "8f", 0.0169, 0.1014, 0.101], ["V", "8f", 0.2264, 0.0269, 0.0881], ["Te", "4e", 0, 0.635, 0.25], ["Te", "8f", 0.1102, 0.3965, 0.9681], ["O", "8f", 0.0264, 0.1814, 0.9822], ["O", "8f", 0.0442, 0.1438, 0.6848], ["O", "8f", 0.054, 0.2205, 0.3764], ["O", "8f", 0.0793, 0.278, 0.1483], ["O", "8f", 0.0909, 0.3157, 0.843], ["O", "8f", 0.167, 0.1209, 0.9872], ["O", "8f", 0.1962, 0.1863, 0.6443], ["O", "8f", 0.1942, 0.4258, 0.4359], ["O", "8f", 0.2371, 0.252, 0.1593]], "relaxed_in": "r²SCAN", "starting_structure": "a measured one from the Crystallography Open Database"}, "notes_on_the_results": {"notes": ["U: V1 6.60 and V2 6.36 eV. V: V–O 1.76 eV at 1.64 Å and 1.13 eV at 2.12 Å, with 1.34 to 1.67 eV at lengths between.", "Raising the d levels of one V atom drives electrons out of its shell at 0.437 per eV with the potential held, and at 0.120 once the other electrons have responded, on average over the V atoms. U is roughly the difference of those two rates' reciprocals.", "Occupations of the natural d orbitals, out of 1: V1, 3.00 electrons, 0.38, 0.35, 0.27 × 2, 0.23 of each spin; V2, 3.08 electrons, 0.38, 0.35, 0.30, 0.26 × 2 of each spin.", "Band gap: U and V give 4.04 eV, the same U alone gives 3.65 eV, and plain r²SCAN gives 3.20 eV.", "Within 0.3 eV of the k-mesh's band edges, the valence band is 75% O p, 9% Te p and 3% V d, and the conduction band 43% V d, 33% Te p and 15% O p. Here d is counted on the 2+ ions' orbitals."]}, "run_times": {"this_calculation": ["r²SCAN+U+V self-consistent Hubbard parameters by DFPT with ground states and bands (54 atoms, 3 k-points, 3-point q-mesh): 22 min on 60 vCPUs (AMD EPYC)."]}}